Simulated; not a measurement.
{"property": "XPS core-level shifts at a defect", "host": "α-quartz SiO₂", "formula": "SiO2", "space_group": "P3_221", "defect": "S on a site of O next to an interstitial H", "symbol": "S_O–H_i(+1)", "charge": 1, "series": ["Core-level shifts of S in α-quartz SiO₂", "Core-level shifts of the host's atoms around a guest on a site of O next to an interstitial H in α-quartz SiO₂"], "method": "Every value is calculated by DFT, and not measured, in the plane-wave PAW program VASP 6.6.1. The cell has 144 sites, on a lattice from r²SCAN in our DFT code, with one mean-value k-point, a cutoff of 410 eV and the PAW files H, O, S_GW and Si_GW. The start is the lowest state of this charge in an earlier search of many sites, shapes and spins, in r²SCAN and HSE06. Its relaxation is in the meta-GGA r²SCAN, as a closed shell. That state's bonds, charges and core levels are used to choose at most three atoms, within 5.5 Å of the defect. On that structure, r²SCAN, the screened hybrid HSE06 and the GGA PBEsol give each one's binding energy as the difference of two total energies (ΔSCF), without and with a whole core hole. Its electron leaves the cell, the valence electrons relax, and the atoms and the other core electrons are held. The hole has no spin, and there is no spin–orbit coupling. Such an energy holds a constant of the PAW file, so only its shift is given, from a reference in the same supercell. Our own code aligns each cell with the perfect one by its far atoms' core levels, and takes out the potential of a charged defect's images, as Kumagai and Oba's point charges (Phys. Rev. B 89, 195205) in the crystal's calculated static permittivity. Bader charges are from critic2, with the smooth valence density summed in the whole density's basins, so they can differ from all-electron ones. The warm-ups start from neutral atoms' density, which in a charged cell draws a harmless warning from VASP's mixer (BRMIX).", "definitions": "A positive shift is to a higher binding energy. It's that between two peaks of one sample, with one Fermi level, in the limit of few defects. A defect that moves the Fermi level also moves all the peaks together, which isn't counted. A charged defect's own potential is counted, with no screening by free carriers or by a nearby defect of the other sign. The initial-state part is from the Kohn–Sham core level in the ground state, and the screening part is the rest, which is negative where the electrons screen the hole better than at the reference. The final state is the one that an SCF with a closed shell reached, and there are no satellites, widths or intensities. Few atoms lie beside a dilute defect, so a shift doesn't show that its peak could be seen. A small v is a vacancy.", "lab_check": "This method missed its lab check, whose mark was a mean miss of 25%. On 36 shifts of a host's atom with one or two known bonds changed, r²SCAN's mean miss was 0.63 eV, or 56% of the measured shifts' mean size (59% in HSE06 and 52% in PBEsol). Of the 34 that were measured at 0.3 eV or more, it gave 33 the right sign and 1 almost no shift, but it gave the smaller shift of Si–H in silicon the wrong sign. All are lines of O, C, Si, Ge or As, so no metal's line was checked, and none was measured at a lone defect in a bulk crystal. They are of the same bond at a surface, at an interface or in a film, where its strain, screening and charge differ. Our shift was too large in 13 of the 14 where our defect was charged (mostly O–H), and too small in 15 of the 22 where it was neutral. On 6 shifts between two forms of a guest, mostly in heavily doped or implanted samples, r²SCAN's mean miss was 2.55 eV (89%), with every sign right. Most of that miss is from two shifts in SiO₂ between forms of opposite charge, which it made about 2.5 times too large.", "known_error": "In our tests in r²SCAN, a cell about twice as large moved 35 shifts at 16 charged defects by a mean 0.02 eV (1.5% of their mean size) and at most 0.08, and 12 shifts at 6 neutral ones by a mean 0.04 eV (6%) and at most 0.15, at a deep defect in silicon. A cutoff of 600 eV with harder PAW files for the light elements moved 20 shifts by a mean 0.01 eV (0.7%). Like atoms' core levels in the perfect cells differ by up to 0.04 eV, and mostly by under 0.01, so a shift of under 0.1 eV means little. Searching 61 defects again, with three times the random moves, found a lower state at 7 of their 183 stable charges (4%).", "notes": ["H has no core level.", "In our tests on a few gas molecules, the frozen core of this PAW file for S made S 2p shifts about 6% larger than all-electron ΔSCF's in PySCF.", "In our tests on a few gas molecules, the frozen core of this PAW file for Si made Si 2p shifts about 10% larger than all-electron ΔSCF's in PySCF with bonds to F or Cl, and about 20% with bonds to O."], "lines": [{"line": "S 2p", "atom": "S2", "which": "the defect's own S", "neighbours_in_r²SCAN": "1 H at 1.37 Å, 2 Si at 2.17 to 2.19 Å and 1 O at 2.80 Å", "Bader_charge_in_r²SCAN_e": -0.86, "against": "the line of S_O(0) in the same crystal", "shift_eV": {"r²SCAN": 3.0, "HSE06": 3.06, "PBEsol": 2.86}, "agreement_between_methods": "The three methods agree on the sign. They span 0.20 eV, or 7% of their mean size.", "parts_in_r²SCAN_eV": {"initial_state": 2.96, "screening": 0.04}, "alignment_and_images_included_in_r²SCAN_eV": 0.74, "reference_sites_in_r²SCAN": [{"neighbours": "2 Si at 2.07 to 2.08 Å", "Bader_charge_e": -1.39}]}, {"line": "Si 2p", "atom": "Si5", "which": "the Si whose bonds the defect changes most, or one of several such, which is on or near a site of its own, 2.2 Å from the nearest part of the defect", "neighbours_in_r²SCAN": "3 O at 1.59 to 1.60 Å and 1 S at 2.19 Å", "Bader_charge_in_r²SCAN_e": 3.13, "against": "the line of Si in the perfect crystal", "shift_eV": {"r²SCAN": 1.1, "HSE06": 1.16, "PBEsol": 1.09}, "agreement_between_methods": "The three methods agree on the sign. They span 0.07 eV, or 6% of their mean size.", "parts_in_r²SCAN_eV": {"initial_state": 1.47, "screening": -0.37}, "alignment_and_images_included_in_r²SCAN_eV": 0.8, "reference_sites_in_r²SCAN": [{"neighbours": "4 O at 1.61 to 1.62 Å", "Bader_charge_e": 3.23}]}, {"line": "O 1s", "atom": "O11", "which": "of the O at and around the defect, the one with the largest initial-state shift, which is on or near a site of its own, 2.9 Å from the nearest part of the defect", "neighbours_in_r²SCAN": "2 Si at 1.59 to 1.64 Å", "Bader_charge_in_r²SCAN_e": -1.61, "against": "the line of O in the perfect crystal", "shift_eV": {"r²SCAN": 1.1, "HSE06": 1.11, "PBEsol": 1.07}, "agreement_between_methods": "The three methods agree on the sign. They span 0.04 eV, or 4% of their mean size.", "parts_in_r²SCAN_eV": {"initial_state": 1.28, "screening": -0.18}, "alignment_and_images_included_in_r²SCAN_eV": 0.77, "reference_sites_in_r²SCAN": [{"neighbours": "2 Si at 1.61 to 1.62 Å", "Bader_charge_e": -1.62}]}], "structure_in_r²SCAN": {"shape": "One H lies between the sites, with 1 S at 1.37 Å and 1 O at 1.88 Å. One S lies 0.58 Å from a 2-fold site of O, with 1 H at 1.37 Å, 2 Si at 2.17 to 2.19 Å and 1 O at 2.80 Å. Those two atoms are 1.37 Å apart.", "largest_force_eV_per_Å": 0.03, "triplet_above_the_closed_shell_at_this_structure_and_k_point_eV": 6.45, "nearest_and_most_shifted_atoms": {"columns": "atom, x, y and z (Å from the defect's middle), Bader charge (e), and initial-state shift (eV; O 1s, S 2p and Si 2p) from its own site in the perfect crystal, or for one of the defect's own atoms from its reference", "rows": ["H1 0.474 -0.137 -0.473 +0.19 –", "S2 -0.474 0.137 0.473 -0.86 +2.96", "O3 2.080 -0.678 -1.295 -1.61 +1.19", "Si4 -0.341 -1.890 1.229 +3.14 +1.37", "Si5 -2.118 0.559 -0.916 +3.13 +1.47", "O6 2.198 1.589 -0.031 -1.62 +0.86", "O7 -1.202 1.131 -2.095 -1.61 +1.24", "Si8 3.116 0.421 -0.664 +3.23 +0.89", "O9 1.140 -1.738 1.793 -1.61 +1.14", "O10 -0.437 -2.860 -0.034 -1.60 +1.21", "O11 -2.964 1.601 -0.058 -1.61 +1.28", "Si12 2.040 -1.824 -2.468 +3.23 +0.89", "O13 -1.449 -2.133 2.328 -1.61 +1.27", "O14 -1.398 2.900 1.684 -1.62 +0.80", "O15 1.071 2.233 2.276 -1.62 +0.72", "O16 -2.923 -0.742 -1.346 -1.61 +1.28"]}, "references": {"S_O(0)": "One S lies 0.62 Å from a 2-fold site of O, with 2 Si at 2.07 to 2.08 Å."}, "primitive_cell_Å": ["4.9192 0.0000 0.0000", "-2.4596 4.2602 0.0000", "0.0000 0.0000 5.4160"], "supercell_matrix": [[-2, 1, 0], [-2, -3, 0], [2, 1, 2]], "nearest_image_Å": 13}, "run_times": ["r²SCAN relaxation in VASP, with core levels and a triplet's single point, 2 runs (144 to 145 atoms): 658 to 1,384 s each on 16 vCPUs (AMD EPYC).", "r²SCAN relaxation of the perfect cell in VASP, with core levels and Bader charges (144 atoms): 271 s on 16 vCPUs (Intel Xeon).", "r²SCAN single point in VASP, and its Bader charges in critic2, 3 runs (144 to 145 atoms): 166 to 191 s each on 16 vCPUs (AMD EPYC).", "r²SCAN single points without a core hole and with each, in VASP, from a semilocal warm-up, 4 runs (144 to 145 atoms): 248 to 604 s each on 16 vCPUs (AMD EPYC, Intel Xeon).", "HSE06 single point without a core hole, in VASP, from a semilocal warm-up, 3 runs (144 to 145 atoms): 608 to 708 s each on 16 vCPUs (AMD EPYC).", "HSE06 single point with a core hole, in VASP, from a semilocal warm-up, 6 runs (144 to 145 atoms): 463 to 1,044 s each on 16 vCPUs (AMD EPYC, Intel Xeon).", "PBEsol single points without a core hole and with each, in VASP, from a semilocal warm-up, 4 runs (144 to 145 atoms): 152 to 365 s each on 16 vCPUs (AMD EPYC).", "PBEsol single point without a core hole, in VASP, from a semilocal warm-up (144 atoms): 74 s on 16 vCPUs (Intel Xeon)."]}